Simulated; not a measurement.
{"formula": "Y8Te3Se3S", "space_group": "R-3m", "property": "orbital make-up of the electronic states", "method": {"name": "r²SCAN+rVV10, with Löwdin's projections of the states", "program": "our DFT code", "known_error": "In our tests on 61 crystals, our DFT code and VASP agreed within 0.05 eV on a centre and 1 point on a share nine times in ten, but another choice of orbitals often changes a share by 10 to 60% of itself, and typically moves a centre by 0.1 eV, or by 0.3 for an early metal's d and 0.7 for a metal's p."}, "notes": ["Our DFT code projects the states on free atoms' orbitals, made orthogonal by Löwdin's method, and our own script averages over energy, so counts and shares are approximate.", "A shell's centre is the mean energy of the middle 80% of its filled states, over all its element's atoms, and its marks are the means around their 10% and 90% points. Its count includes its share of the bonds, so a formally empty shell has one too.", "Energies are from the Fermi level, and states are counted down to −17 eV. A shell may have gaps between its marks, so its centre is a mean and needn't be a level. Weight in a distant band can pull a mark far out, and the centre too.", "Densities of states are of both spins, and are converged to about 5%, except beside narrow peaks and in dips. Those at the Fermi level are averaged over about 0.1 eV, so beside a steep edge they take in its tail.", "The rest of the states lies in shells that aren't named, such as most elements' outer s, or in no orbital, as between the atoms. Most metals' empty p shells aren't projected on, so their neighbours' counts and shares take in part of that weight.", "The d shell of Y is wide enough to take in part of the neighbours' states, so its weight in the filled states and at the Fermi level can be too high.", "These states are calculated without spin–orbit coupling, which would split Se 4p and Te 5p."], "structure": {"cell": {"a": 8.243, "c": 20.659}, "sites": [["Y", "6c", 0, 0, 0.2621], ["Y", "18h", 0.1606, 0.8394, 0.0714], ["Te", "9d", 0.5, 0, 0.5], ["Se", "9e", 0.5, 0, 0], ["S", "3a", 0, 0, 0]], "relaxed_in": "r²SCAN+rVV10", "starting_structure": "a calculated one from the Alexandria database"}, "values": {"filled_shells": {"Y 4d": {"electrons_per_atom": 2.3, "centre_eV": null, "lower_mark_eV": null, "upper_mark_eV": -0.5}, "Te 5s": {"electrons_per_atom": 1.6, "centre_eV": -12.85, "lower_mark_eV": -13.1, "upper_mark_eV": -12.5}, "Te 5p": {"electrons_per_atom": 4.5, "centre_eV": -4.46, "lower_mark_eV": -5.9, "upper_mark_eV": -3.4}, "Se 4p": {"electrons_per_atom": 4.5, "centre_eV": -5.42, "lower_mark_eV": -6.4, "upper_mark_eV": -4.4}, "S 3p": {"electrons_per_atom": 4.5, "centre_eV": -5.77, "lower_mark_eV": -6.4, "upper_mark_eV": -5.0}}, "states_at_the_fermi_level_per_eV_per_atom": 0.33, "mean_states_per_eV_per_atom_in_ranges_from_the_fermi_level": {"−1.5 to 0 eV": 0.42, "−0.3 to 0 eV": 0.24, "0 to 0.3 eV": 0.51, "0 to 1.5 eV": 0.71}, "shares_at_the_fermi_level_percent": {"Y 4d": 86, "Te 5p": 3, "Se 4p": 2, "S 3p": 1, "the rest": 8}, "states_at_the_fermi_level_per_eV_per_atom_of_its_element": {"Y 4d": 0.53, "Te 5s": 0.006, "Te 5p": 0.045, "Se 4p": 0.039, "S 3p": 0.032}}, "ground_state": {"method": "r²SCAN+rVV10", "program": "our DFT code", "energy_above_hull_meV_per_atom": 86, "magnetic_order": "none"}, "notes_on_the_results": {"notes": ["Part of Y 4d lies far down, among the s bands, which pull its lower mark down to −9.5 eV, and can pull its centre too, which comes out at −3.23 eV, so neither is given as a value.", "Within 1.5 eV of the Fermi level the density of states, per eV and atom and averaged over about 0.1 eV, is highest (1.01) at the upper end of that range. Within 1.5 eV of the Fermi level it is lowest (0.16) at the lower end of that range."]}, "run_times": {"this_property": ["Our DFT code, r²SCAN+rVV10 single point with density of states (15 atoms, 6×6×6 k-mesh, 10×10×10 k-mesh for the density of states): 29 s on 16 vCPUs (AMD EPYC)."]}}